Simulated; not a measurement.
{"material": "amorphous Zn₀.₆Ti₀.₄O₁.₄ on GaN", "family": "amorphous insulators on GaN and silicon carbide", "design": {"channel": "GaN", "host": "Zn", "guest": "Ti", "share": 0.4, "nitrogen": 0}, "what": "band alignment of amorphous Zn₀.₆Ti₀.₄O₁.₄ on GaN(0001)", "method": "The line-up is the mean of 10 stacks in r²SCAN, and the insulator's edges are the median of 6 vibrating cells in dielectric-dependent PBE0. All were quenched with the learned potential PET-MAD. The channel's edges are HSE06's, with spin–orbit coupling. The code is our DFT code, but for the channel's lattice and spin–orbit shift and the permittivity, which are VASP's. The interfaces are abrupt, with no interlayer. A stack has a gap if r²SCAN gives it over 0.3 eV at its one k-point. The others are averaged in, and the barriers are unsound if they are the majority. The optical permittivity is from r²SCAN in VASP.", "check_against_measurements": {"summary": "Barriers for holes were compared with 18 photoemission values from three groups, mostly of simple oxides on GaN. A change of insulator within one group's values was 0.63 eV off, against 1.03 eV for predicting no change, but among the metal oxides alone it was hardly better than predicting no change. Barriers for electrons failed the same check (1.6 eV off, no better than no change), and oxynitrides, the interface's own dipole and the other properties are unchecked.", "properties": {"barrier for holes": {"bar": "missed, with an error in a change of 0.63 eV, where 0.5 was allowed and predicting no change gives 1.03", "least_change_taken_as_resolved": "0.65 eV"}}, "failed": {"barrier for electrons": "an error in a change of 1.63 eV, against a bar of 0.50 and 1.60 for predicting no change"}}, "known_limit": "Against 12 measured cases on GaN and SiC, ten of this method's conduction edges were within about 0.8 eV, as often high as low. MgO's was about 3 eV too low, and that of an oxide of Al and Ti 1.5 eV too high. So a change in the barrier for electrons between insulators was no better than predicting none.", "caveats": ["By our own rule, a cell is partly crystallised if its cations' strongest Bragg peak is over half a perfect crystal's. Glassy ones have 0.15 to 0.4 of it, and some lie between.", "The hybrid's gaps of these glasses can miss those of real films by about 2 eV either way. Silica's is 9.9 eV against a measured 8.9 (Afanas'ev and Stesmans, 2000), and MgO's barriers on GaN are 2.3 eV for holes and 0.1 for electrons, against a measured 1.2 and 2.8 (Supardan and colleagues, 2019)."], "against_photoemission": "This very pair wasn't compared. In the check's ZnO on GaN, the barrier for holes is 0.71 eV below one group's measured value. This design may miss by another amount.", "percent_of_stacks_with_a_gap": 100.0, "channel_gap_ev": 3.154, "values": {"electron_barrier_ev": 0.697, "hole_barrier_ev": 0.947, "insulator_gap_ev": 4.797, "density_g_cm3": 4.396, "optical_permittivity": 4.206}, "standard_errors_of_sampling": {"electron_barrier_ev": 0.065, "hole_barrier_ev": 0.112, "insulator_gap_ev": 0.117, "density_g_cm3": 0.083, "optical_permittivity": 0.101}, "partly_crystallised_but_counted_with_the_rest": {"stacks": "0 of 10", "cells_of_the_glass": "0 of 6"}, "definitions": "The barrier for holes is the channel's valence edge less the insulator's, and that for electrons is the insulator's conduction edge less the channel's. By our own rule, the glass's valence edge passes over one filled level for every 20 anions, which in oxides usually puts it 0.2 to 0.7 eV under the highest, and with nitrogen can put it further. Its conduction edge passes over up to as many empty levels that are spread over fewer than ten atoms.", "run_times": ["r²SCAN and HSE06 on the channel's crystal in our DFT code (4 atoms): 11 s on 16 vCPUs (Intel Xeon).", "melt, quench and vibrations of the glass with PET-MAD, 6 runs (120 atoms): 2,623 to 2,769 s each on 4 vCPUs (AMD EPYC).", "r²SCAN relaxation of the glass in our DFT code, 6 runs (120 atoms): 228 to 1,535 s each on 16 vCPUs (AMD EPYC, Intel Xeon).", "levels of the glass in our DFT code, once with HSE06 and twice with dielectric-dependent PBE0, 6 runs (120 atoms): 412 to 1,030 s each on 16 vCPUs (AMD EPYC, Intel Xeon).", "melt and quench of the insulator on the channel with PET-MAD, 10 runs (304 atoms): 596 to 3,582 s each on 16 vCPUs (AMD EPYC, Intel Xeon).", "r²SCAN relaxation of the stack in our DFT code, 10 runs (394 atoms): 591 to 1,697 s each on 16 vCPUs (Intel Xeon)."]}